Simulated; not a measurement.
{"formula": "Sr3PbH2", "space_group": "Cmcm", "property": "band gap", "method": {"name": "HSE06, without phonons or spin–orbit coupling, but for the values that name the coupling", "program": "dft", "known_error": "In our tests on 56 compounds of Tl, Pb or Bi, HSE06 without spin–orbit coupling missed the measured gap by 0.5 eV on average, and was usually too wide."}, "notes": ["The change that spin–orbit coupling makes to the gap is from HSE06 made self-consistent with it.", "The gap with the coupling is the one to compare with measurement.", "In our tests on 16 gaps under 4 eV, HSE06 with the coupling was 0.2 eV narrower than measured on average, and it can be 1 eV narrower in an ionic crystal.", "The remaining notes are on the crystal's structure and ground state.", "The ground state's two gaps alone don't show whether spin–orbit coupling has inverted the bands."], "caution": "Some of these results are doubtful; see the notes after them.", "structure": {"cell": {"a": 9.504, "b": 12.29, "c": 5.551}, "sites": [["Sr", "4c", 0, 0.1097, 0.25], ["Sr", "8g", 0.2018, 0.3866, 0.25], ["Pb", "4c", 0, 0.6961, 0.25], ["H", "8e", 0.1524, 0, 0]], "relaxed_in": "r²SCAN+rVV10", "starting_structure": "a calculated one, made by putting other elements into a structure from the Materials Project or the Crystallography Open Database and relaxing it with the learned potential PET-OMat"}, "values": {"band_gap_eV": 0.5, "gap_type": "direct", "valence_top_at": "Γ", "conduction_bottom_at": "Γ", "least_direct_gap_eV": 0.5, "band_gap_with_spin_orbit_eV": 0.27, "least_direct_gap_with_spin_orbit_eV": 0.27}, "ground_state": {"method": "r²SCAN+rVV10", "program": "dft", "energy_above_hull_meV_per_atom": 0, "band_gap_eV": 0.38, "band_gap_with_spin_orbit_eV": 0.18, "magnetic_order": "none"}, "notes_on_the_results": {"notes": ["In so narrow a gap the coupling may have inverted the bands, which this calculation doesn't check."]}, "run_times": {"this_property": ["HSE06 single point with band energies, 2 runs (12 atoms, bands at 4 k-points): 11 s (36 k-points) and 16 s (54 k-points) on 16 vCPUs (AMD EPYC).", "HSE06 single point (12 atoms, 16 k-points): 7 s on 16 vCPUs (AMD EPYC).", "HSE06+SOC single point (12 atoms, 36 k-points): 2.0 min on 16 vCPUs (Intel Xeon).", "HSE06+SOC single point with band energies, 2 runs (12 atoms, 36 k-points, bands at 5 k-points): 99 s to 1.9 min each on 16 vCPUs (AMD EPYC).", "Together these used 97 vCPU-minutes."]}}